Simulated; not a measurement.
{"formula": "LaNiZn2", "space_group": "Cmcm", "property": "plasma frequency and Fermi velocity", "method": {"name": "r²SCAN", "program": "The DFT code and BoltzTraP2 26.3.1", "known_error": "In our tests on 28 metals, its plasma frequencies missed the measured ones by 13% in the median and were mostly too high, most of all in the magnets Fe and FeSn, at 1.7 and 2.6 times the measured."}, "notes": ["BoltzTraP2 interpolated the bands from 642 irreducible k-points. The sums over the Fermi surface are at 300 K, without spin–orbit coupling. The plasma frequency is Drude's, unscreened. All electrons are taken to have one mean free path λ, which isn't calculated. Correlations that make electrons heavier are left out."], "structure": {"cell": {"a": 4.111, "b": 9.721, "c": 7.359}, "sites": [["La", "4c", 0, 0.0532, 0.25], ["Ni", "4c", 0, 0.7859, 0.25], ["Zn", "8f", 0, 0.3361, 0.0548]], "relaxed_in": "r²SCAN", "starting_structure": "a calculated one from the Open Quantum Materials Database"}, "values": {"plasma_frequency_eV": 4.07, "rms_fermi_velocity_1e5_m_per_s": 5.32, "resistivity_times_mean_free_path_1e-16_ohm_m2": 16.4, "lowest_plasma_frequency_eV": 3.13, "highest_plasma_frequency_eV": 4.88, "resistivity_times_mean_free_path_along_best_axis_1e-16_ohm_m2": 11.7, "resistivity_times_mean_free_path_along_worst_axis_1e-16_ohm_m2": 27.4}, "ground_state": {"method": "r²SCAN", "program": "dft", "energy_above_hull_meV_per_atom": 0, "magnetic_order": "none"}, "notes_on_the_results": {"notes": ["The plasma frequency is 4.88 eV along a, 4.00 along c and 3.13 along b, with a root mean square of 4.07. On their own k-mesh, these sums have 0.41 states per eV and atom at the Fermi level.", "The resistivity times λ is 11.7 × 10⁻¹⁶ Ω m² along a, 16.5 along c and 27.4 along b, with a harmonic mean of 16.4."]}, "run_times": {"this_property": ["r²SCAN single point with band energies (8 atoms, 288 k-points, bands at 102 k-points): 22 s on 4 vCPUs (AMD EPYC).", "r²SCAN single point with band energies, 4 runs (8 atoms, 288 k-points): from 14 s (bands at 264 k-points) to 23 s (bands at 642 k-points) on 16 vCPUs (AMD EPYC), summing to 71 s.", "BoltzTraP2, band interpolation and Boltzmann transport, 3 runs (8 atoms, 5 bands): from 6 s (102 irreducible k-points) to 8 s (642 irreducible k-points) on 4 vCPUs (AMD EPYC), summing to 21 s.", "Together these used 22 vCPU-minutes."]}}